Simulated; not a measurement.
{"series": "decomposition of an adsorbed fragment, as the top layers change (reaction: SiHCl* → SiH* + Cl*; crystal: Si; face: (001)-2×1; cover of the other sites: none; site: neighbouring atoms of two dimers in one row, bridged)", "what_changes": "the top layers", "about": "These values are gathered from the members' own records, and the series may have further members that aren't given here. A pair of members is compared in the methods that have both. The methods disagree on it if two put it in opposite orders, each by more than any stated margin, and it's otherwise too close to tell if one is within that margin. Signs are counted likewise. A percentage is null where the mean size is within the margin. Agreement between methods doesn't show that they're right.", "quantities": [{"quantity": "the reaction energy, in eV", "methods_and_checks": ["Plane-wave PAW DFT on slabs in the DFT code, with no zero-point terms. A learned potential proposed the structures, r²SCAN+rVV10 converged them, and any other method is a single point on those. This sort of step missed our check against measurements. Against a barrier that we estimated from the measured lifetime of SiH₃ on Si(001) and an assumed prefactor, with zero-point terms added and the lowest of our mechanisms, r²SCAN+rVV10 was 0.34 eV too low (36% of its size). On the same structures the error was 0.34 eV (37%) in HSE06-D3(BJ), 0.53 eV (56%) in rev-vdW-DF2, 0.40 eV (43%) in RPBE. RPBE has no dispersion term, so can put a state that dispersion binds, as it does a large adsorbed molecule, far too high. The methods' agreement is therefore also counted without it."], "members": [{"member": "the crystal's own, bridging neighbouring atoms of two dimers in one row (Si and Si)", "note": "Its own record lists a doubt. The program warned of one of its states in RPBE.", "r²SCAN+rVV10": 0.0, "HSE06-D3(BJ)": 0.16, "rev-vdW-DF2": 0.18, "RPBE": 0.26}, {"member": "with its top layer of Ge, bridging neighbouring atoms of two dimers in one row (Ge and Ge)", "r²SCAN+rVV10": 0.25, "HSE06-D3(BJ)": 0.31, "rev-vdW-DF2": 0.22, "RPBE": 0.32}], "agreement": {"margin": 0.03, "all methods but RPBE": {"on_each_member's_sign": {"agree": 1, "disagree": 0, "too_close_to_tell": 1}, "on_each_pair's_order": {"agree": 1, "disagree": 0}}, "all methods": {"on_each_member's_sign": {"agree": 1, "disagree": 0, "too_close_to_tell": 1}, "on_each_pair's_order": {"agree": 1, "disagree": 0}}, "HSE06-D3(BJ) against r²SCAN+rVV10": {"on_each_member's_sign": {"agree": 1, "disagree": 0, "too_close_to_tell": 1}, "on_each_pair's_order": {"agree": 1, "disagree": 0}, "mean_difference": 0.11, "mean_absolute_difference_as_percent_of_the_mean_size": 88.0, "mean_absolute_difference_in_changes_between_members_as_percent_of_their_mean_size": 40.0}, "rev-vdW-DF2 against r²SCAN+rVV10": {"on_each_member's_sign": {"agree": 1, "disagree": 0, "too_close_to_tell": 1}, "on_each_pair's_order": {"agree": 1, "disagree": 0}, "mean_difference": 0.075, "mean_absolute_difference_as_percent_of_the_mean_size": 84.0, "mean_absolute_difference_in_changes_between_members_as_percent_of_their_mean_size": 84.0}, "RPBE against r²SCAN+rVV10": {"on_each_member's_sign": {"agree": 1, "disagree": 0, "too_close_to_tell": 1}, "on_each_pair's_order": {"agree": 1, "disagree": 0}, "mean_difference": 0.165, "mean_absolute_difference_as_percent_of_the_mean_size": 132.0, "mean_absolute_difference_in_changes_between_members_as_percent_of_their_mean_size": 76.0}}}]}